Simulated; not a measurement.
{"title": "SiF₄(g) → SiF₃* + F*, at an atom of a step's edge and the lower terrace's nearest (bare C and bare Si) on otherwise H-covered 4H-SiC(0001) with bilayer steps", "sort": "dissociative adsorption", "process": "epitaxy on 4H-SiC from the vapour, or its doping, pretreatment or contamination", "equation": "SiF₄(g) → SiF₃* + F*", "surface": "H-covered 4H-SiC(0001) with bilayer steps: the face that ends in Si, with a strip of the top bilayer, four zigzag chains wide, that runs along ⟨11-20⟩ and repeats every eight. The slab is two atomic layers thinner between the strips. The site is at the edge that ends in atoms with one dangling bond each. At the other edge, a top atom of Si is bonded to the lower terrace, and one of C bears two H. The terraces are far narrower than an off-axis wafer's, and only one of the polytype's two sorts of bilayer is on top. Each dangling bond bears H, except at the reacting site. The site is an atom of a step's edge and the lower terrace's nearest (C and Si), which are bare. What it costs to uncover a site isn't counted. In the equation, * marks a group on the surface.", "molecules": ["silicon tetrafluoride"], "series": [{"series": "dissociative adsorption, as the reaction changes (crystal: 4H-SiC; face: (0001) with bilayer steps; cover of the other sites: H; at an atom of a step's edge and the lower terrace's nearest (bare C and bare Si))", "what_changes": "the reaction", "here": "SiF₄(g) → SiF₃* + F*"}, {"series": "dissociative adsorption, as the site changes (reaction: SiF₄(g) → SiF₃* + F*; crystal: 4H-SiC; face: (0001) with bilayer steps; cover of the other sites: H)", "what_changes": "the site", "here": "at an atom of a step's edge and the lower terrace's nearest (bare C and bare Si)"}, {"series": "dissociative adsorption, as the face changes (reaction: SiF₄(g) → SiF₃* + F*; crystal: 4H-SiC; cover of the other sites: H; site: an atom of a step's edge and the lower terrace's nearest)", "what_changes": "the face", "here": "(0001) with bilayer steps, at an atom of a step's edge and the lower terrace's nearest (bare C and bare Si)"}], "method": {"slab": "The slab has 6 atomic layers, and was built at the bulk's r²SCAN+rVV10 lattice constants. Its lowest two layers are held, as is the underside's ending of H. The top's reconstruction and cover were chosen, and weren't tested against others. For this record DFT relaxed all but the 96 held atoms of the slab's 222 (Si₈₀C₈₀H₆₂), in a periodic cell of 12.30 by 21.30 Å at 90° (2.62 nm²) that is 25 Å high.", "dft": "Plane-wave PAW DFT in our DFT code, with a cutoff of 570 eV (around which the plane waves fade out), the single k-point (0.25, 0.25), Gaussian smearing of 0.02 eV and a dipole correction. Each gas is one molecule in a box, at the same cutoff. Structures were converged on r²SCAN+rVV10's own forces, to 0.03 eV/Å unless a doubt says otherwise, by our optimiser, in which a learned potential only chooses the next point. Each energy is then a single point with a search for lower electronic states, magnetic ones included. The values in HSE06-D3(BJ), rev-vdW-DF2 and RPBE are such single points on r²SCAN+rVV10's structures, and not those methods' own minima or saddles. RPBE has no dispersion term, so can put a state that dispersion binds, as it does a large adsorbed molecule, far too high.", "search": "Paths were searched with the potential PET-MAD (PET-MAD-S 1.6, learned from r²SCAN without spin), with D3(BJ) added. From 2 choices of reacting atoms it relaxed 240 poses with the bonds half made, tried to climb from 2 of them to saddles, and drove the bonds from 30 other starts, and found 15 paths, repeats included. The choices were of these sorts: SiF₃ goes to the C atom and F to the Si atom; SiF₃ goes to the Si atom and F to the C atom. DFT puts this surface lowest with opposed spins on its two bare atoms, but the potential knows no spin and searched on the closed shell's structure, so a radical's route could have been missed. One of the lowest paths was then tried in DFT. A path, or another reaction altogether, may exist.", "zero_point_terms": "They are harmonic, from the vibrations of 15 atoms at and around the reacting bonds, with all the others held. Each is for r²SCAN+rVV10's own states, and needn't suit a method whose value is between others."}, "known_errors": ["This sort of step missed our check against measurements. Against 3 measured activation energies of hydrides' and HCl's sticking on Si(001) and Ge(001), with zero-point terms added and the lowest of our mechanisms for each, r²SCAN+rVV10 was off by 0.33 eV on average (98% of their mean size), and too low in each. On the same structures the error was 0.26 eV (77%) in HSE06-D3(BJ), 0.21 eV (62%) in rev-vdW-DF2, 0.19 eV (57%) in RPBE. An apparent activation energy of sticking is only a rough measure of the saddle's energy from the gas.", "In 94 random steps of this kind, a second search with two to four times the tries found a path more than 0.1 eV lower, or one with no barrier, in 6, where barriers averaged 1.0 eV. Six slower ones hadn't ended, and neither search can find a mechanism that wasn't among its routes.", "On our structures, mostly of non-metals, VASP's single points repeated 133 of r²SCAN+rVV10's barriers to 0.008 eV on average (1% of their mean size), and 159 reaction energies to 0.012 eV (1%). A finer k-mesh moved such values by under 0.01 eV on average (under 1%), and by 0.17 eV at most.", "Energies are electronic ones, extrapolated to no smearing, with no zero-point, thermal or entropy terms and no spin–orbit coupling. They hold for this slab and coverage, and the slab's size wasn't varied for this case."], "doubts": ["Some of these results are doubtful; see the notes after them."], "reacting_bonds": {"where_the_product's_search_began": "SiF₃ goes to the C atom and F to the Si atom", "bonds_to_form": ["Si223–C30", "F224–Si50"], "bonds_to_break": ["Si223–F224"]}, "outcome": "No path for this step was found, so the barrier is unknown. One search ended thus: “The path has a hump, at which no saddle was found.” The product is the lowest that a separate search with the potential found, relaxed by DFT.", "values": [{"quantity": "barrier", "definition": "No path was found.", "eV": null}, {"quantity": "adsorption energy", "definition": "The energy of the adsorbed complex less that of the reactants apart. It's negative where the gas binds, before it reacts. Only places near the reacting sites were searched.", "eV": {"r²SCAN+rVV10": -0.26, "HSE06-D3(BJ)": -0.29, "rev-vdW-DF2": -0.21, "RPBE": 0.13}, "agreement": "The slab's 3 methods with dispersion agree on the sign, and span 0.08 eV, or 31% of r²SCAN+rVV10's value. RPBE, without dispersion, has the opposite sign to r²SCAN+rVV10.", "zero_point_term_to_add_eV": {"r²SCAN+rVV10": 0.01}}, {"quantity": "reaction energy", "definition": "The energy of the surface after the step less that of the reactants apart. It's negative where the step releases energy.", "eV": {"r²SCAN+rVV10": -3.27, "HSE06-D3(BJ)": -3.48, "rev-vdW-DF2": -3.14, "RPBE": -2.19}, "agreement": "The slab's 3 methods with dispersion agree on the sign, and span 0.34 eV, or 10% of r²SCAN+rVV10's value. RPBE, without dispersion, has the same sign as r²SCAN+rVV10.", "zero_point_term_to_add_eV": {"r²SCAN+rVV10": 0.07}}], "states": {"about": "All of these are r²SCAN+rVV10's, unless a key names another method. An atom's number is its place in the cell, and a bonded neighbour is any atom within about 1.3 times the sum of the covalent radii, which at a saddle can be a mere contact. Energies count from the surface before the step, with any arriving gas far away. Stiff vibrations are the harmonic ones above 1300 cm⁻¹, of the atoms around the reacting bonds alone. Bader's charges are left out where their basins were doubtful, and on a slab with covalent bonds between like atoms, where their signs can mislead. Löwdin's are on another scale, and are too positive by the electrons that their orbitals miss, as their mean shows. Atoms' moments are Hirshfeld's. A slab's gap and edges are those of the whole thin slab at its k-points, surface states and underside included, so they aren't the material's own. Those points omit Γ, so they can overstate even the slab's gap, and serve only to compare states. Where a molecule has no bound empty level, its LUMO is a state of its box. The dipole is the whole cell's, and is positive where its positive end is on top.", "in_order": [{"state": "the surface before the step", "is": "a minimum", "stiff_vibrations_per_cm": [2176, 2184], "bonded_neighbours_Å": {"C30": "Si46 1.84, Si14 1.84, Si15 1.85", "Si50": "C82 1.88, C86 1.88, C85 1.88"}, "loewdin_charges_e": {"C30": -0.8, "Si50": 0.83, "mean of all atoms": 0.04}, "moments_muB": {"cell": 0.0, "C30": 0.57, "Si50": -0.55}, "gap_eV": {"r²SCAN+rVV10": 1.09, "HSE06-D3(BJ)": 1.58}, "band_edges_from_the_vacuum_eV": {"r²SCAN+rVV10": {"highest_filled": -5.36, "lowest_empty": -4.27}, "HSE06-D3(BJ)": {"highest_filled": -5.56, "lowest_empty": -3.98}}, "dipole_e_Å": -2.43}, {"state": "the arriving gas", "is": "a molecule of SiF₄", "lengths_Å": {"Si223–F224": 1.56}, "bonded_neighbours_Å": {"Si223": "F227 1.56, F226 1.56, F225 1.56, F224 1.56", "F224": "Si223 1.56"}, "loewdin_charges_e": {"Si223": 2.19, "F224": -0.47, "mean of all atoms": 0.06}, "homo_lumo_gap_eV": {"r²SCAN+rVV10": 10.54, "HSE06-D3(BJ)": 11.55}}, {"state": "the adsorbed complex", "is": "a minimum off the path, the lowest that was found with the gas whole, which may lie at another site", "energy_eV": -0.26, "lengths_Å": {"Si223–F224": 1.56, "F227–Si15": 3.32, "F224–Si14": 3.37}, "stiff_vibrations_per_cm": [2171, 2179], "bonded_neighbours_Å": {"Si14": "H206 1.49, C30 1.84, C29 1.87, C26 1.90", "Si15": "H207 1.49, C30 1.85, C31 1.87, C27 1.90", "Si223": "F226 1.56, F225 1.56, F227 1.56, F224 1.56", "F224": "Si223 1.56", "F227": "Si223 1.56"}, "loewdin_charges_e": {"Si14": 0.97, "Si15": 0.97, "Si223": 2.17, "F224": -0.47, "F227": -0.47, "mean of all atoms": 0.04}, "moments_muB": {"cell": 0.0, "C30": 0.57, "Si50": -0.55}, "gap_eV": {"r²SCAN+rVV10": 1.03, "HSE06-D3(BJ)": 1.54}, "dipole_e_Å": -2.42}, {"state": "the surface after the step", "is": "a minimum", "energy_eV": -3.27, "lengths_Å": {"Si223–C30": 1.87, "F224–Si50": 1.61, "Si223–F224": 2.71}, "stiff_vibrations_per_cm": [2190, 2237], "bonded_neighbours_Å": {"C30": "Si223 1.87, Si14 1.92, Si15 1.92, Si46 1.96", "Si50": "F224 1.61, C85 1.86, C82 1.86, C86 1.86", "Si223": "F227 1.57, F225 1.58, F226 1.58, C30 1.87", "F224": "Si50 1.61"}, "loewdin_charges_e": {"C30": -1.03, "Si50": 1.39, "Si223": 1.87, "F224": -0.47, "mean of all atoms": 0.04}, "gap_eV": {"r²SCAN+rVV10": 3.37, "HSE06-D3(BJ)": 3.99}, "band_edges_from_the_vacuum_eV": {"r²SCAN+rVV10": {"highest_filled": -6.18, "lowest_empty": -2.81}, "HSE06-D3(BJ)": {"highest_filled": -6.58, "lowest_empty": -2.59}}, "dipole_e_Å": -2.72}]}, "structures": {"about": "Positions in Å of the reacting groups and the atoms that hold them, with the vacuum along +z. The slab is periodic in its plane, so two bonded atoms may be printed a cell apart. The minima and saddles are r²SCAN+rVV10's.", "the surface before the step": "Si14 3.06 8.79 12.76; Si15 6.15 8.79 12.76; C30 4.61 9.52 12.06; Si46 4.61 9.75 10.24; Si50 3.08 12.41 10.19; C82 3.07 10.63 9.60; C85 1.54 13.32 9.61; C86 4.62 13.32 9.60", "the surface after the step": "Si14 3.04 8.72 12.77; Si15 6.17 8.72 12.78; C30 4.60 9.72 12.28; Si46 4.61 9.79 10.32; Si50 3.07 12.44 10.15; C82 3.07 10.65 9.62; C85 1.54 13.32 9.59; C86 4.61 13.32 9.60; Si223 4.48 11.07 13.57; F224 3.02 12.47 11.76; F225 3.00 11.31 14.08; F226 5.23 10.58 14.88; F227 5.10 12.50 13.37"}, "notes_on_the_results": {"doubts": ["One of the potential's lowest adsorbed complexes reacted as DFT relaxed it, by this step or another, so there may be a way with no barrier, or a deeper well before the saddle."]}, "run_times": ["relaxations with the learned potential PET-MAD and D3(BJ) (222 atoms): 46 s on 8 vCPUs (AMD EPYC).", "r²SCAN+rVV10 relaxation in our DFT code, with the learned potential PET-MAD choosing the steps, 8 runs (222 to 227 atoms): 60 to 1,304 s each on 16 vCPUs (AMD EPYC).", "r²SCAN+rVV10 single point in our DFT code, with a search for lower electronic states, 8 runs (222 to 227 atoms): 210 to 526 s each on 16 vCPUs (AMD EPYC, Intel Xeon).", "search for the step's paths with the learned potential PET-MAD and D3(BJ), 2 runs (227 atoms): 3,646 to 6,116 s each on 16 vCPUs (AMD EPYC).", "r²SCAN+rVV10 relaxation of a molecule in our DFT code, with the learned potential PET-MAD choosing the steps (5 atoms): 40 s on 8 vCPUs (Intel Xeon).", "r²SCAN+rVV10 single point of a molecule in our DFT code, with a search for lower electronic states (5 atoms): 40 s on 8 vCPUs (Intel Xeon).", "r²SCAN+rVV10 search for saddles and their ends in our DFT code, with the learned potential PET-MAD choosing the steps, 2 runs (227 atoms): 11,825 to 30,493 s each on 16 vCPUs (Intel Xeon).", "search for the lowest product with the learned potential PET-MAD and D3(BJ) (227 atoms): 695 s on 16 vCPUs (AMD EPYC).", "rev-vdW-DF2 single point of a molecule in our DFT code, with a search for lower electronic states (5 atoms): 17 s on 8 vCPUs (Intel Xeon).", "RPBE single point of a molecule in our DFT code, with a search for lower electronic states (5 atoms): 15 s on 8 vCPUs (AMD EPYC 9755).", "HSE06-D3(BJ) single point of a molecule in our DFT code, with a search for lower electronic states (5 atoms): 32 s on 8 vCPUs (AMD EPYC 9755).", "rev-vdW-DF2 single point in our DFT code, with a search for lower electronic states, 4 runs (222 to 227 atoms): 249 to 968 s each on 16 vCPUs (AMD EPYC, Intel Xeon).", "RPBE single point in our DFT code, with a search for lower electronic states, 4 runs (222 to 227 atoms): 137 to 477 s each on 16 vCPUs (AMD EPYC, Intel Xeon).", "HSE06-D3(BJ) single point in our DFT code, with a search for lower electronic states, 3 runs (222 to 227 atoms): 1,019 to 2,411 s each on 16 vCPUs (AMD EPYC, Intel Xeon).", "r²SCAN+rVV10 force constants by finite differences in our DFT code, 4 runs (222 to 227 atoms): 2,041 to 17,231 s each on 16 vCPUs (AMD EPYC, Intel Xeon).", "r²SCAN+rVV10 force constants by finite differences in our DFT code (5 atoms): 202 s on 8 vCPUs (AMD EPYC 9755).", "HSE06-D3(BJ) single point in our DFT code, with a search for lower electronic states (227 atoms): 30 s on one H100."]}